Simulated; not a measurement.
{"formula": "CaTiPt2", "space_group": "P4/mmm", "property": "plasma frequency and Fermi velocity", "method": {"name": "r²SCAN", "program": "The DFT code and BoltzTraP2 26.3.1", "known_error": "In our tests on 28 metals, its plasma frequencies missed the measured ones by 13% in the median and were mostly too high, most of all in the magnets Fe and FeSn, at 1.7 and 2.6 times the measured."}, "notes": ["BoltzTraP2 interpolated the bands from 252 irreducible k-points. The sums over the Fermi surface are at 300 K, without spin–orbit coupling. The plasma frequency is Drude's, unscreened. All electrons are taken to have one mean free path λ, which isn't calculated. Correlations that make electrons heavier are left out."], "values": {"plasma_frequency_eV": 4.71, "rms_fermi_velocity_1e5_m_per_s": 4.86, "resistivity_times_mean_free_path_1e-16_ohm_m2": 12.2, "lowest_plasma_frequency_eV": 3.35, "highest_plasma_frequency_eV": 5.26, "resistivity_times_mean_free_path_along_best_axis_1e-16_ohm_m2": 10.7, "resistivity_times_mean_free_path_along_worst_axis_1e-16_ohm_m2": 16.7}, "structure": {"cell": {"a": 3.198, "c": 7.203}, "sites": [["Ca", "1a", 0, 0, 0], ["Ti", "1b", 0, 0, 0.5], ["Pt", "2h", 0.5, 0.5, 0.3016]], "relaxed_in": "r²SCAN", "starting_structure": "a calculated one from the Alexandria database"}, "ground_state": {"method": "r²SCAN", "program": "dft", "energy_above_hull_meV_per_atom": 30, "magnetic_order": "none"}, "notes_on_the_results": {"notes": ["The plasma frequency is 5.26 eV in the ab plane and 3.35 along c, with a root mean square of 4.71. On their own k-mesh, these sums have 0.66 states per eV and atom at the Fermi level.", "The resistivity times λ is 10.7 × 10⁻¹⁶ Ω m² in the ab plane and 16.7 along c, with a harmonic mean of 12.2."]}, "run_times": {"this_property": ["r²SCAN single point with band energies, 3 runs (4 atoms, 576 k-points): from 10 s (bands at 105 k-points) to 15 s (bands at 320 k-points) on 4 vCPUs (AMD EPYC), summing to 40 s.", "BoltzTraP2, band interpolation and Boltzmann transport, 2 runs (4 atoms, 4 bands): 9 s (105 irreducible k-points) and 9 s (252 irreducible k-points) on 4 vCPUs (Intel Xeon).", "Together these used 3.9 vCPU-minutes."]}}